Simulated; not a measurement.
{"formula": "SrZnOS", "space_group": "Cmcm", "property": "spin–orbit splittings at the band edges", "method": {"name": "r²SCAN with spin–orbit coupling", "program": "dft", "known_error": "In our tests on 11 semiconductors with no atom heavier than tellurium, r²SCAN's split-off energies were typically 5% under the measured ones (in Carrier and Wei, arXiv:cond-mat/0403409), while its gaps are usually too narrow, and its spin splittings have had only one test against measurement (Sakano et al., arXiv:1205.3005)."}, "notes": ["The bands, and so the gap, were made self-consistent with spin–orbit coupling, with no atom moved.", "The crystal has an inversion, which with time reversal keeps every level twofold, so no band's spins are split.", "Coordinates of k are in the reciprocal axes of the conventional cell.", "The remaining notes are on the crystal's structure and ground state.", "The gap in r²SCAN is typically 20 to 30% too narrow, by our tests."], "structure": {"cell": {"a": 3.827, "b": 12.439, "c": 5.908}, "sites": [["Sr", "4c", 0, 0.3972, 0.25], ["Zn", "4c", 0, 0.1043, 0.25], ["O", "4a", 0, 0, 0], ["S", "4c", 0, 0.7033, 0.25]], "relaxed_in": "r²SCAN", "starting_structure": "a calculated one from the Open Quantum Materials Database"}, "values": {"r²SCAN_gap_without_the_coupling_eV": 2.99, "r²SCAN_gap_with_the_coupling_eV": 2.99, "valence_top_at": "Γ", "conduction_bottom_at": "zone-boundary point k = (0, 1, 0)", "valence_spin_splitting_meV": 0, "valence_spin_splitting_coefficient_α_eV_Å": 0, "conduction_spin_splitting_meV": 0, "conduction_spin_splitting_coefficient_α_eV_Å": 0}, "ground_state": {"method": "r²SCAN", "program": "dft", "energy_above_hull_meV_per_atom": 26, "magnetic_order": "none"}, "notes_on_the_results": {"notes": ["Without the coupling, neither edge is a threefold level that lies clear of the other bands, so no split-off energy is given.", "The remaining notes are on the crystal's structure and ground state.", "The crystal lies 26 meV per atom above another structure of this formula, one from OQMD in space group P6_3mc."]}, "run_times": {"this_property": ["r²SCAN+SOC single point with band energies (8 atoms, 72 k-points, with a search for the band edges over many further k-points): 12 s on 16 vCPUs (Intel Xeon)."]}}